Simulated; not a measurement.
{"fragment": "CH3OH", "formula": "CH4O", "face": "Ru(10-11)", "about": "Part of a network of reactions for the thermal atomic layer deposition of Ru on itself. The slab was cut from the crystal at rev-vdW-DF2's lattice (a = 2.711, c = 4.276 Å), and is 6.5 Å thick, with its lowest 50% of atoms held. In rev-vdW-DF2 its surface energy is 10% above that of the lowest face that was tried, (0001). In rev-vdW-DF2's tests of this slab with Cl, CO and an adatom, a finer k-mesh than the energies' moved an energy of adsorption by up to 0.02 eV (1.0%), a wider cell (where the site was the same) by 0.008 eV (0.4%), and more held layers by 0.09 eV (4.8%), where the percentages are of those energies' mean size.", "method": "Plane-wave PAW DFT. rev-vdW-DF2 made the structures and vibrations, from starts that learned potentials proposed, and r²SCAN+rVV10, optB88-vdW and RPBE are single points on those structures. optB88-vdW is close kin to rev-vdW-DF2, so their agreement shows little, and RPBE has no dispersion, so it binds large fragments too weakly. A star marks what is adsorbed. Each fragment is alone in its cell on a clean face, where a film that grows is crowded and rough. Energies are electronic, with no zero-point energy unless they say so. The slab is Ru56, with its lowest 28 atoms held, in a cell of 0.93 nm² by 25 Å, with a dipole correction. Its k-mesh is 2×2 shifted for structures and 3×3 for energies, which are extrapolated from a Gaussian smearing of 0.2 eV. Each energy had a search for lower electronic states. rev-vdW-DF2's also tested for a magnet, and the other methods have spin only where it found one. Free molecules and solids were relaxed in rev-vdW-DF2 too, in cells and meshes of their own, and each method has one cutoff for them and the slab. Atoms count as bonded within 1.22 times the sum of their covalent radii plus 0.1 Å, and hollows of different stacking aren't told apart. Wavenumbers are with the slab held still, so by the reduced mass the stretch of a bond to one of its atoms is too low, by up to about half where that atom is much the lighter.", "search": "The learned potential PET-MAD relaxed 40 starts, which were made by docking it at random sites. It then tried 16 changes to the lowest. Another learned potential relaxed 96 more starts. DFT relaxed 4 of the proposed structures.", "known_errors": ["Against 9 binding energies of H, O and small molecules on Ru, Rh and Ir, derived from measurements, the mean absolute error was 0.33 eV (29% of the mean size) in rev-vdW-DF2, 0.49 (43%) in r²SCAN+rVV10, 0.33 (29%) in optB88-vdW and 0.29 (25%) in RPBE. In rev-vdW-DF2, all of them were too strong. RPBE's error is mostly that of NH₃ and two alkanes, which it binds too weakly or not at all. In rev-vdW-DF2, 7 differences between them of over 0.2 eV (0.61 on average) were 25% off, and 100% had the right sign. So rev-vdW-DF2 missed our pass mark (0.2 eV and 25%, with differences under 50% off and 85% right in sign). Trends between faces are barely tested. No measured case had a halogen, a precursor or a large ligand, or was on Mo or a compound.", "A random 75 early fragments were searched again, about three times as hard and from another seed. In rev-vdW-DF2 that found a state over 0.1 eV lower (3% of a mean formation energy) in 6 of them, by at most 0.8 eV. The larger ones among them had had about 50 to 65 starts on PET-MAD, where later ones have 112."], "adsorption_energy_eV": {"reaction": "CH3OH(g) → CH3OH*", "rev-vdW-DF2": -0.82, "r²SCAN+rVV10": -0.97, "optB88-vdW": -0.85, "RPBE": -0.23, "range": "0.74 eV, 103% of their mean size (0.15 eV without RPBE)", "signs": "agree"}, "formation_energy_eV": {"reaction": "CH4(g) + H2O(g) → CH3OH* + H2(g)", "rev-vdW-DF2": 0.35, "r²SCAN+rVV10": 0.31, "optB88-vdW": 0.3, "RPBE": 1.06, "range": "0.76 eV, 150% of their mean size (0.05 eV without RPBE)", "signs": "agree"}, "desorption": {"about": "Whole, by detailed balance with an ideal gas, assuming that every collision sticks with no barrier, on 15 sites a nm². It may react sooner. The adsorbate's atoms vibrate harmonically on a rigid slab, with imaginary modes and those under 50 cm⁻¹ raised to that, which understates the entropy of what is loosely bound.", "°C": [200, 300, 400], "rev-vdW-DF2_zero_point_change_on_adsorbing_eV": 0.05, "free_energy_of_adsorption_at_10_Pa_eV": {"rev-vdW-DF2": [0.35, 0.58, 0.81], "r²SCAN+rVV10": [0.2, 0.43, 0.66], "optB88-vdW": [0.32, 0.55, 0.78]}, "log10_rate_constant_per_s": {"rev-vdW-DF2": [7.9, 9.2, 10.2], "r²SCAN+rVV10": [6.3, 7.9, 9.0], "optB88-vdW": [7.6, 9.0, 9.9], "range": [1.6, 1.3, 1.2]}, "unbound_at_this_structure_or_too_weakly_bound_for_a_rate_in": ["RPBE"]}, "in_rev-vdW-DF2": {"bonded": "O to 1 Ru", "bonds_to_the_slab_Å": {"O5–Ru(s)": [2.23]}, "own_bonds_Å": {"C1–H2": 1.09, "C1–H3": 1.1, "C1–H4": 1.1, "C1–O5": 1.45, "O5–H6": 0.98}, "bader_charge_e": 0.03, "bader_charges_e": {"C1": 0.44, "H2": 0.05, "H3": 0.02, "H4": 0.03, "O5": -1.06, "H6": 0.56}, "work_function_eV": {"clean": 5.2, "with_it": 4.34}, "d_band_centre_of_the_bonded_atoms_when_clean_eV": -1.37, "largest_move_of_a_slab_atom_Å": 0.07, "wavenumbers_cm-1": "44 60 84 172 187 274 494 952 1038 1121 1293 1406 1426 1436 2895 2993 3056 3549", "structure_Å": "C1 0.00 0.00 3.07; H2 1.08 0.06 2.90; H3 -0.47 0.94 2.73; H4 -0.22 -0.18 4.13; O5 -0.48 -1.12 2.28; H6 -1.44 -1.22 2.41; Ru(s) -0.34 -1.08 0.06"}, "run_times": ["a search for a fragment's poses with the learned potential PET-MAD (62 atoms): 132 s on 16 vCPUs (AMD EPYC).", "relaxations with a learned potential, and not DFT (62 atoms): 12 s on one shared H100.", "rev-vdW-DF2 relaxation of a slab, 5 runs (56 to 62 atoms): 27 to 306 s each on 16 vCPUs (AMD EPYC, Intel Xeon).", "rev-vdW-DF2 single point on a slab, with a search for lower electronic states, 3 runs (56 to 62 atoms): 19 to 386 s each on 16 vCPUs (AMD EPYC).", "r²SCAN+rVV10 single point on a slab, with a search for lower electronic states, 2 runs (56 to 62 atoms): 107 to 121 s each on 16 vCPUs (AMD EPYC).", "optB88-vdW single point on a slab, with a search for lower electronic states, 2 runs (56 to 62 atoms): 68 to 138 s each on 16 vCPUs (Intel Xeon).", "RPBE single point on a slab, with a search for lower electronic states, 2 runs (56 to 62 atoms): 29 to 34 s each on 16 vCPUs (AMD EPYC).", "rev-vdW-DF2 force constants of an adsorbate by finite differences in the DFT code (62 atoms): 879 s on 16 vCPUs (Intel Xeon)."]}